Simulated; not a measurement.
{"formula": "CaTiPd2", "space_group": "P4/mmm", "property": "orbital make-up of the electronic states", "method": {"name": "r²SCAN, with Löwdin's projections of the states", "program": "our DFT code", "known_error": "In our tests on 61 crystals, our DFT code and VASP agreed within 0.05 eV on a centre and 1 point on a share nine times in ten, but another choice of orbitals often changes a share by 10 to 60% of itself, and typically moves a centre by 0.1 eV, or by 0.3 for an early metal's d and 0.7 for a metal's p."}, "notes": ["Our DFT code projects the states on free atoms' orbitals, made orthogonal by Löwdin's method, and our own script averages over energy, so counts and shares are approximate.", "A shell's centre is the mean energy of the middle 80% of its filled states, over all its element's atoms, and its marks are the means around their 10% and 90% points. Its count includes its share of the bonds, so a formally empty shell has one too.", "Energies are from the Fermi level, and states are counted down to −12 eV, or −17 for Ti 3d. A shell may have gaps between its marks, so its centre is a mean and needn't be a level. Weight in a distant band can pull a mark far out, and the centre too.", "Densities of states are of both spins, and are converged to about 5%, except beside narrow peaks and in dips. Those at the Fermi level are averaged over about 0.1 eV, so beside a steep edge they take in its tail.", "The rest of the states lies in shells that aren't named, such as most elements' outer s, or in no orbital, as between the atoms. Most metals' empty p shells aren't projected on, so their neighbours' counts and shares take in part of that weight.", "The empty d shell of Ca is projected on for the shares, and not for the counts.", "The d shell of Ca is wide enough to take in part of the neighbours' states, so its weight at the Fermi level can be too high."], "values": {"filled_shells": {"Ti 3d": {"electrons_per_atom": 2.8, "centre_eV": -2.27, "lower_mark_eV": -4.6, "upper_mark_eV": -0.2}, "Pd 4d": {"electrons_per_atom": 9.4, "centre_eV": -3.52, "lower_mark_eV": -4.6, "upper_mark_eV": -2.3}}, "states_at_the_fermi_level_per_eV_per_atom": 0.72, "mean_states_per_eV_per_atom_in_ranges_from_the_fermi_level": {"−1.5 to 0 eV": 0.54, "−0.3 to 0 eV": 0.77, "0 to 0.3 eV": 0.57, "0 to 1.5 eV": 1.07}, "shares_at_the_fermi_level_percent": {"Ti 3d": 49, "Ca 3d": 15, "Pd 4d": 13, "the rest": 23}, "states_at_the_fermi_level_per_eV_per_atom_of_its_element": {"Ca 3d": 0.43, "Ti 3d": 1.42, "Pd 4d": 0.19}}, "structure": {"cell": {"a": 3.231, "c": 7.144}, "sites": [["Ca", "1a", 0, 0, 0], ["Ti", "1b", 0, 0, 0.5], ["Pd", "2h", 0.5, 0.5, 0.303]], "relaxed_in": "r²SCAN", "starting_structure": "a calculated one, made by putting other elements into a structure from the Materials Project or the Crystallography Open Database and relaxing it with the learned potential PET-OMat"}, "ground_state": {"method": "r²SCAN", "program": "our DFT code", "energy_above_hull_meV_per_atom": 21, "magnetic_order": "none"}, "notes_on_the_results": {"notes": ["Within 1.5 eV of the Fermi level the density of states, per eV and atom and averaged over about 0.1 eV, is highest (1.62) at +0.80 eV. Within 1.5 eV of the Fermi level it is lowest (0.38) at −1.00 eV."]}, "run_times": {"this_property": ["Our DFT code, r²SCAN single point with density of states, 2 runs (4 atoms, 605 k-points, 3,600-point k-mesh for the density of states): 22 to 27 s each on 4 vCPUs (AMD EPYC).", "Of these, the runs added for the analysis of the shells (methods run: r²SCAN) used 1.8 vCPU-minutes.", "Of these, the runs added for the analysis of the Fermi level (methods run: r²SCAN) used 88 vCPU-seconds.", "A calculation may also rest on runs that weren't added for it."]}}